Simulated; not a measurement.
{"formula": "Li2VO(SO4)2", "space_group": "I4cm", "property": "orbital make-up of the electronic states", "method": {"name": "r²SCAN+U (U = 1 eV on V), with Löwdin's projections of the states", "program": "our DFT code", "known_error": "In our tests on eleven compounds of Cr to Ni, VASP's U, which acts on other orbitals than our DFT code's, gave the d states 1 to 9 points more of the valence edge, in one made the lowest empty state another band's, and moved the d states' centre up by up to 0.4 eV and the anion's p down by up to 0.6 in the five where those were compared, while another choice of orbitals often changes a share by 10 to 60% of itself."}, "notes": ["Our DFT code projects the states on free atoms' orbitals, made orthogonal by Löwdin's method, and our own script averages over energy, so counts and shares are approximate.", "A shell's centre is the mean energy of the middle 80% of its filled states, over all its element's atoms, and its marks are the means around their 10% and 90% points. Its count includes its share of the bonds, so a formally empty shell has one too.", "What a shell has below the lowest energy that is counted, as in the 2s bands of N, O and F, is left out, so its count can be short.", "Energies are from the valence-band top, and states are counted down to −12 eV. A shell may have gaps between its marks, so its centre is a mean and needn't be a level. Weight in a distant band can pull a mark far out, and the centre too.", "The U lowers the filled states of the shell that it acts on and raises the empty ones, so these figures depend on its size.", "The shares of the highest filled and the lowest empty state are means over any states that are degenerate with them. Those within 0.3 eV can differ, since a flatter band nearby can outweigh that state.", "The rest of the states lies in shells that aren't named, such as most elements' outer s, or in no orbital, as between the atoms. Most metals' empty p shells aren't projected on, so their neighbours' counts and shares take in part of that weight.", "The remaining notes are on the crystal's structure and ground state.", "r²SCAN+U can choose the wrong magnetic order, or give one to a crystal that really has none.", "A U can give moments to a compound with one d electron that really has none, as it does the metal SrVO₃, and VO₂, whose ions really pair."], "caution": "The crystal's structure or ground state is in some doubt; see the notes after the results.", "structure": {"cell": {"a": 8.809, "c": 8.732}, "sites": [["Li", "8c", 0.1116, 0.6116, 0], ["V", "4a", 0, 0, 0.1669], ["S", "8c", 0.1953, 0.6953, 0.6426], ["O", "4a", 0, 0, 0.3476], ["O", "8c", 0.1104, 0.6104, 0.5274], ["O", "8c", 0.1552, 0.6552, 0.7969], ["O", "16d", 0.1366, 0.1755, 0.6142]], "relaxed_in": "r²SCAN+U (U = 1 eV on V)", "starting_structure": "a calculated one from the Materials Cloud three-dimensional crystals database, as copied in the data set Massive Atomic Diversity"}, "values": {"filled_shells": {"V 3d": {"electrons_per_atom": 3.0, "centre_eV": -2.72, "lower_mark_eV": -6.0, "upper_mark_eV": 0.0}, "S 3p": {"electrons_per_atom": 1.2, "centre_eV": -7.15, "lower_mark_eV": -7.9, "upper_mark_eV": -4.5}, "O 2p": {"electrons_per_atom": 4.9, "centre_eV": -3.79, "lower_mark_eV": -7.7, "upper_mark_eV": -1.4}}, "shares_within_0.3_eV_of_the_valence_band_top_percent": {"V 3d": 77, "O 2p": 21, "the rest": 2}, "shares_within_0.3_eV_of_the_conduction_band_bottom_percent": {"V 3d": 67, "O 2p": 28, "S 3p": 1, "the rest": 4}, "shares_of_the_highest_filled_state_percent": {"V 3d": 76, "O 2p": 21, "the rest": 2}, "shares_of_the_lowest_empty_state_percent": {"V 3d": 68, "O 2p": 26, "S 3p": 1, "the rest": 4}}, "ground_state": {"method": "r²SCAN+U", "program": "our DFT code", "energy_above_hull_meV_per_atom": 1, "magnetic_order": "antiferromagnetic"}, "notes_on_the_results": {"notes": ["The remaining notes are on the crystal's structure and ground state.", "The electrons with a U may settle in several states, and this is the lowest that a search found in this cell."]}, "run_times": {"this_property": ["Our DFT code, r²SCAN+U single point with density of states (28 atoms, 4×4×4 k-mesh, 9×9×9 k-mesh for the density of states, spin-polarised): 1.9 min on 16 vCPUs (AMD EPYC)."]}}